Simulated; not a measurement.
{"material": "AlN with Zn on 4.17% of the cation sites and Ti on 4.17% of the cation sites, stress-free", "series": ["AlN with 2 X on cation sites and 2 Ti on cation sites, in a cell of 48 formula units, stress-free: the element X changes", "Wurtzites with 2 Zn on cation sites and 2 Ti on cation sites, in a cell of 48 formula units, stress-free: the host changes", "AlN with 2 Zn on cation sites and 2 X on cation sites, in a cell of 48 formula units, stress-free: the element X changes", "AlN with n Zn on cation sites and n Ti on cation sites, in a cell of 48 formula units, stress-free: the number n changes"], "method": "Plane-wave PAW DFT in our DFT code, with static nuclei, in a neutral periodic cell of 48 formula units, Al44Zn2Ti2N48. Structures were searched with the learned potential PET-MAD, which also proposed the steps, and relaxed on r²SCAN+rVV10's forces at the k-point (¼, ¼, ¼). Values in r²SCAN, PBEsol and LDA are each relaxed again in that functional, on its own lattice, and HSE06's are single points on the r²SCAN+rVV10 structures. Energies, gaps and charges are taken on four k-points that include Γ, after a search for lower electronic states, which also tries spin in the main method, and in the others if the gap is narrow. A gap is between the last filled and the first empty level there, a defect's included. The smooth cutoff is centred at 570 eV, or 510 eV in HSE06. The cell's size and c/a are free, and it keeps its hexagonal or cubic shape. The cations are in one fixed quasi-random arrangement. Coordinations are Hoppe's effective ones, with their weighted bond lengths. The layered structure is the wurtzite's own cell, relaxed with each column's mean buckling held at zero, so it needn't be a minimum. Rock salt and zinc blende have a quasi-random arrangement of their own. Two cells' levels are lined up by the mean electrostatic potential at their N atoms. There is no vibrational, surface or interface energy.", "known_errors": ["The checks against measurements give mean differences, for r²SCAN+rVV10 unless another method is named. Our marks were set beforehand. A value's is in brackets, and changes between compositions or stresses have to be within 50% of their size, with 80% going the right way.", "The lattice constant a, against AlScN and GaScN films: 0.8% off on 13 values (mark 1%); the changes are 31% off; 9 of 9 go the right way. This met our marks.", "The ratio c/a, against AlScN, AlBN, GaScN and ZnMgO films: 0.9% off on 20 values (mark 1.5%); the changes are 33% off; 12 of 12 go the right way. This met our marks.", "The HSE06 gap, against AlScN, AlBN, AlYN and ZnMgO films: 12% off on 13 values (mark 10%); the changes are 39% off; 7 of 8 go the right way. This missed our marks.", "The dopant's share past which rock salt is lower than wurtzite, against where it first appears in films: 33% off on 4 values (mark 25%). This missed our marks. It's 49% against 35 to 40% in AlScN, 37% against 58% in ZnMgO, and 19% against 30% in AlCrN.", "Other dopants weren't checked, nor the effects of vacancies or strain.", "VASP's r²SCAN+rVV10 differs by 1% on 7 energies (of 339 meV per formula unit on average).", "In undoped crystals, on 33 energies (of 350 meV per formula unit on average), the differences from the RPA are 3% for r²SCAN+rVV10, 5% for r²SCAN, 9% for PBEsol, 6% for LDA and 4% for HSE06.", "A doped cell's stress-free phases are searched twice, the second time harder. So a lower form may remain.", "Another quasi-random arrangement of the dopants changed 36 energies between phases by 5% on average, and 27 meV per formula unit at most."], "energy_over_the_wurtzite_phase_meV_per_formula_unit": {"layered hexagonal (held flat)": {"r²SCAN+rVV10": 199.6, "r²SCAN": 209.9, "PBEsol": 167.1, "LDA": 163.0, "HSE06": 198.6, "methods_agree_on_the_sign": "yes"}, "rock salt": {"r²SCAN+rVV10": 298.6, "r²SCAN": 341.2, "PBEsol": 210.6, "LDA": 196.0, "HSE06": 292.8, "methods_agree_on_the_sign": "yes"}, "zinc blende": {"r²SCAN+rVV10": 55.5, "r²SCAN": 55.9, "PBEsol": 51.1, "LDA": 51.7, "HSE06": 60.4, "methods_agree_on_the_sign": "yes"}}, "lowest_of_these": {"r²SCAN+rVV10": "wurtzite", "r²SCAN": "wurtzite", "PBEsol": "wurtzite", "LDA": "wurtzite", "HSE06": "wurtzite"}, "changes": {"from": "AlN, stress-free", "the layered hexagonal (held flat) phase's energy over the wurtzite phase's, in meV per formula unit": {"r²SCAN+rVV10": -17.8, "r²SCAN": -17.5, "PBEsol": -17.6, "LDA": -18.2, "HSE06": -17.3, "methods_agree_on_the_sign": "yes"}, "the rock salt phase's energy over the wurtzite phase's, in meV per formula unit": {"r²SCAN+rVV10": -2.3, "r²SCAN": -1.0, "PBEsol": 1.9, "LDA": 2.0, "HSE06": 2.4, "methods_agree_on_the_sign": "no"}, "the zinc blende phase's energy over the wurtzite phase's, in meV per formula unit": {"r²SCAN+rVV10": 7.6, "r²SCAN": 7.6, "PBEsol": 6.6, "LDA": 6.6, "HSE06": 8.1, "methods_agree_on_the_sign": "yes"}, "the wurtzite phase's gap, in eV": {"r²SCAN+rVV10": -1.79, "r²SCAN": -1.8, "PBEsol": -1.37, "LDA": -1.68, "HSE06": -1.41, "methods_agree_on_the_sign": "yes"}, "the wurtzite phase's last filled and first empty levels, in eV": {"HSE06": [0.42, -0.99]}}, "phases": {"wurtzite": {"search": "PET-MAD relaxed 51 starts, of which 51 kept this phase, and r²SCAN+rVV10 refined 2.", "r²SCAN+rVV10": {"a_A": 3.119, "c_A": 4.985, "c_over_a": 1.598, "mean_u": 0.3821, "least_and_most_buckling_of_a_column_A": [0.52, 0.61], "volume_per_cation_site_A3": 21.0, "by_element": {"Al": {"coordination": 4.0, "bond_A": 1.89, "bader_charge_e": 2.5}, "Zn": {"coordination": 4.0, "bond_A": 2.022, "bader_charge_e": 1.09}, "Ti": {"coordination": 4.0, "bond_A": 1.919, "bader_charge_e": 2.05}, "N": {"coordination": 4.0, "bond_A": 1.894, "bader_charge_e": -2.42}}}, "r²SCAN": {"a_A": 3.123, "c_A": 4.992}, "PBEsol": {"a_A": 3.127, "c_A": 4.993}, "LDA": {"a_A": 3.102, "c_A": 4.953}, "gap_eV": {"r²SCAN+rVV10": 3.1, "r²SCAN": 3.1, "PBEsol": 2.74, "LDA": 2.74, "HSE06": 4.22}}, "layered hexagonal (held flat)": {"r²SCAN+rVV10": {"a_A": 3.302, "c_A": 4.164, "c_over_a": 1.261, "mean_u": 0.5, "least_and_most_buckling_of_a_column_A": [0.0, 0.0], "volume_per_cation_site_A3": 19.66, "by_element": {"Al": {"coordination": 4.7, "bond_A": 1.946, "bader_charge_e": 2.53}, "Zn": {"coordination": 4.7, "bond_A": 2.061, "bader_charge_e": 1.16}, "Ti": {"coordination": 4.8, "bond_A": 1.978, "bader_charge_e": 2.07}, "N": {"coordination": 4.7, "bond_A": 1.951, "bader_charge_e": -2.45}}}, "r²SCAN": {"a_A": 3.305, "c_A": 4.171}, "PBEsol": {"a_A": 3.312, "c_A": 4.17}, "LDA": {"a_A": 3.287, "c_A": 4.13}, "gap_eV": {"r²SCAN+rVV10": 2.11, "r²SCAN": 2.11, "PBEsol": 1.79, "LDA": 1.79, "HSE06": 3.11}, "last_filled_and_first_empty_levels'_shifts_from_the_wurtzite_phase_eV": {"HSE06": [0.87, -0.24]}}, "rock salt": {"search": "PET-MAD relaxed 51 starts, of which 51 kept this phase, and r²SCAN+rVV10 refined 2.", "r²SCAN+rVV10": {"a_A": 4.058, "volume_per_cation_site_A3": 16.71, "by_element": {"Al": {"coordination": 6.0, "bond_A": 2.022, "bader_charge_e": 2.54}, "Ti": {"coordination": 5.9, "bond_A": 2.045, "bader_charge_e": 2.12}, "Zn": {"coordination": 6.0, "bond_A": 2.123, "bader_charge_e": 1.22}, "N": {"coordination": 5.9, "bond_A": 2.027, "bader_charge_e": -2.47}}}, "r²SCAN": {"a_A": 4.063}, "PBEsol": {"a_A": 4.068}, "LDA": {"a_A": 4.033}, "gap_eV": {"r²SCAN+rVV10": 1.92, "r²SCAN": 1.93, "PBEsol": 1.58, "LDA": 1.55, "HSE06": 2.91}, "last_filled_and_first_empty_levels'_shifts_from_the_wurtzite_phase_eV": {"HSE06": [0.62, -0.69]}}, "zinc blende": {"search": "PET-MAD relaxed 51 starts, of which 51 kept this phase, and r²SCAN+rVV10 refined 2.", "r²SCAN+rVV10": {"a_A": 4.384, "volume_per_cation_site_A3": 21.06, "by_element": {"Al": {"coordination": 4.0, "bond_A": 1.891, "bader_charge_e": 2.49}, "Ti": {"coordination": 4.0, "bond_A": 1.915, "bader_charge_e": 2.03}, "Zn": {"coordination": 3.9, "bond_A": 2.014, "bader_charge_e": 1.07}, "N": {"coordination": 4.0, "bond_A": 1.895, "bader_charge_e": -2.41}}}, "r²SCAN": {"a_A": 4.389}, "PBEsol": {"a_A": 4.393}, "LDA": {"a_A": 4.358}, "gap_eV": {"r²SCAN+rVV10": 2.3, "r²SCAN": 2.33, "PBEsol": 1.87, "LDA": 1.88, "HSE06": 3.07}, "last_filled_and_first_empty_levels'_shifts_from_the_wurtzite_phase_eV": {"HSE06": [0.65, -0.5]}}}, "r²SCAN+rVV10_structure_of_the_wurtzite_phase": {"cell_A": [[9.357, 0.0, 0.0], [0.0, 10.804, 0.0], [0.0, 0.0, 9.97]], "fractional_positions": {"Al": "0.0000 0.0008 0.9999; 0.1669 0.2498 0.9992; 0.0006 0.1665 0.2499; 0.1648 0.4150 0.2476; 0.0009 0.9998 0.5002; 0.1669 0.2467 0.5009; 0.0000 0.1667 0.7498; 0.1646 0.4154 0.7509; 0.9996 0.4999 0.9992; 0.1657 0.7504 0.9995; 0.0031 0.6657 0.2516; 0.1662 0.9175 0.2505; 0.9966 0.4999 0.5028; 0.1632 0.7534 0.5017; 0.9998 0.6663 0.7499; 0.1662 0.9178 0.7517; 0.3328 0.0004 0.9976; 0.5000 0.2496 0.0001; 0.3326 0.1665 0.2501; 0.4992 0.4127 0.2461; 0.5002 0.2454 0.5009; 0.3343 0.1653 0.7507; 0.3333 0.4997 0.0014; 0.4989 0.7507 0.9959; 0.3299 0.6676 0.2486; 0.4993 0.9208 0.2512; 0.5006 0.7545 0.5023; 0.3319 0.6695 0.7502; 0.4996 0.9184 0.7509; 0.6670 0.0004 0.9995; 0.8331 0.2492 0.9992; 0.6672 0.1660 0.2500; 0.8367 0.4136 0.2507; 0.6668 0.9997 0.5006; 0.8334 0.2483 0.5007; 0.6657 0.1658 0.7494; 0.8329 0.4162 0.7502; 0.6666 0.4986 0.9968; 0.8349 0.7515 0.9964; 0.8345 0.9210 0.2517; 0.6708 0.4978 0.5029; 0.8359 0.7525 0.5017; 0.6678 0.6668 0.7502; 0.8340 0.9180 0.7498", "Zn": "0.3326 0.0008 0.5029; 0.5025 0.4141 0.7522", "Ti": "0.3332 0.4993 0.4973; 0.6669 0.6675 0.2467", "N": "0.9997 0.0011 0.1898; 0.1655 0.2504 0.1894; 0.9997 0.1664 0.4407; 0.1614 0.4160 0.4397; 0.9999 0.0007 0.6913; 0.1665 0.2502 0.6914; 0.0000 0.1670 0.9405; 0.1668 0.4175 0.9415; 0.9996 0.5004 0.1905; 0.1660 0.7495 0.1899; 0.9989 0.6649 0.4417; 0.1562 0.9120 0.4366; 0.9998 0.4995 0.6922; 0.1651 0.7511 0.6918; 0.9996 0.6663 0.9409; 0.1647 0.9159 0.9430; 0.3326 0.9999 0.1894; 0.5010 0.2477 0.1909; 0.3325 0.1775 0.4359; 0.5059 0.4156 0.4385; 0.3322 0.9986 0.7055; 0.5000 0.2399 0.6874; 0.3331 0.1679 0.9425; 0.4992 0.4172 0.9553; 0.3321 0.5005 0.1955; 0.4965 0.7509 0.1889; 0.3333 0.6707 0.4401; 0.5105 0.9125 0.4368; 0.3225 0.5058 0.6850; 0.5005 0.7499 0.6920; 0.3326 0.6664 0.9411; 0.5014 0.9162 0.9425; 0.6677 0.9999 0.1897; 0.8337 0.2495 0.1903; 0.6684 0.1657 0.4398; 0.8344 0.4151 0.4401; 0.6678 0.9987 0.6914; 0.8333 0.2499 0.6911; 0.6669 0.1665 0.9407; 0.8335 0.4163 0.9415; 0.6688 0.4979 0.1914; 0.8371 0.7521 0.1902; 0.6676 0.6660 0.4396; 0.8338 0.9170 0.4412; 0.6769 0.5057 0.6882; 0.8341 0.7513 0.6916; 0.6673 0.6669 0.9437; 0.8337 0.9171 0.9408"}}, "run_times": ["one phase's search with PET-MAD, and its r²SCAN+rVV10 relaxations in our DFT code, 6 runs (96 atoms): 100 to 182 s each on 8 vCPUs (AMD EPYC).", "one route's r²SCAN+rVV10 relaxations and elastic bands in our DFT code, with starts and steps from PET-MAD (96 atoms): 450 s on 8 vCPUs (AMD EPYC).", "r²SCAN+rVV10 single points in our DFT code, with a search for lower electronic states and Bader charges (96 atoms): 241 s on 16 vCPUs (AMD EPYC).", "the phases, bands and saddle relaxed again in r²SCAN, in our DFT code, with steps from PET-MAD (96 atoms): 411 s on 8 vCPUs (Intel Xeon).", "r²SCAN single points in our DFT code, with a search for lower electronic states (96 atoms): 769 s on 16 vCPUs (Intel Xeon).", "the phases, bands and saddle relaxed again in PBEsol, in our DFT code, with steps from PET-MAD (96 atoms): 308 s on 8 vCPUs (Intel Xeon).", "PBEsol single points in our DFT code, with a search for lower electronic states (96 atoms): 33 s on 16 vCPUs (AMD EPYC).", "the phases, bands and saddle relaxed again in LDA, in our DFT code, with steps from PET-MAD (96 atoms): 218 s on 8 vCPUs (AMD EPYC).", "LDA single points in our DFT code, with a search for lower electronic states (96 atoms): 30 s on 16 vCPUs (AMD EPYC).", "HSE06 single points in our DFT code, with a search for lower electronic states (96 atoms): 802 s on 16 vCPUs (Intel Xeon)."]}